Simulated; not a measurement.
{"formula": "Bi2S3", "space_group": "Pnma", "property": "a calculation that gave no result", "of": {"calculation": "a search for hops in a learned potential", "settings": {"ion": "Bi", "by": "interstitial"}}, "method": {"name": "a search for hops in a learned potential, for the crystal as relaxed in r²SCAN+rVV10", "program": "UPET 0.3.1, and our DFT code"}, "notes": ["The remaining notes are on the crystal's structure and ground state.", "Without spin–orbit coupling, the gap in r²SCAN+rVV10 of a compound of Pb, Bi or Po can be far wider than the real one, as it is in PbTe and Bi₂Te₃.", "With spin–orbit coupling a gap in r²SCAN+rVV10 is usually too narrow, so it needn't be nearer the real one than the gap without."], "caution": "The crystal's structure or ground state is in some doubt; see the notes after the results.", "structure": {"cell": {"a": 11.361, "b": 3.987, "c": 11.076}, "sites": [["Bi", "4c", 0.0133, 0.25, 0.1743], ["Bi", "4c", 0.3393, 0.25, 0.9672], ["S", "4c", 0.0491, 0.25, 0.6286], ["S", "4c", 0.2141, 0.25, 0.3067], ["S", "4c", 0.3784, 0.25, 0.5572]], "relaxed_in": "r²SCAN+rVV10", "starting_structure": "a measured one from the Crystallography Open Database"}, "ground_state": {"method": "r²SCAN+rVV10", "program": "our DFT code", "energy_above_hull_meV_per_atom": 0, "magnetic_order": "none"}, "notes_on_the_results": {"notes": ["No barrier is given for interstitial Bi, since the search in the learned potential failed to reach the saddle of a hop that may decide the barrier, and a second search, in PET-OMat, gave no sound path either. So DFT had no sound path to calculate. The search ran in the learned potential PET-MAD, in a supercell of 60 atoms that repeats every 11.1 Å, with the crystal's lattice held. The interstitial and its saddles were then relaxed again in a cell of 240 atoms (19.9 Å), whose energies are given. The potential has no notion of charge. The interstitial can rest in several forms. Form A is a pair of Bi atoms 2.96 Å apart that share one Bi2 site. Form B, which is 0.03 eV lower, is a pair of Bi atoms 2.99 Å apart that share one Bi2 site. Form C, which is 0.31 eV higher, is a pair of Bi atoms 3.10 Å apart that share one Bi1 site. Form D, which is 0.42 eV higher, is a pair of Bi atoms 2.84 Å apart that share one Bi1 site. Energies are counted from the interstitial's lowest form. The interstitial's lowest hops are one from form A to form C, in which 3 atoms move together, by 2.80, 1.28 and 1.05 Å, with its saddle at 0.33 eV; one from form B to form B, in which 3 atoms move together, by 3.99, 1.46 and 1.46 Å, at 0.34 eV; one from form A to form C, in which 3 atoms move together, by 4.23, 1.91 and 1.05 Å, at 0.38 eV (0.70 in the smaller cell); one from form B to form B, in which 3 atoms move together, by 3.36, 1.73 and 1.46 Å, at 0.40 eV (0.71 in the smaller cell); one from form B to form C, in which 3 atoms move together, by 4.26, 1.73 and 1.05 Å, at 0.41 eV (0.70 in the smaller cell). Of 40 candidate hops, 25 were followed to a saddle. As the potential relaxes them, without DFT, the hops that it followed to a saddle cross the crystal along b at 0.33 eV, which is at best an upper limit. That figure doesn't count as a value. Halfway along, and roughly relaxed by the potential in the smaller cell, one hop whose saddle wasn't reached lies at 0.49 eV. The search broke down there, so that is no result. Its band had its highest image at 7.00 eV when given up, which is no result either. The search was then repeated with PET-OMat as the potential. As the potential relaxes them, without DFT, the hops that it followed to a saddle cross the crystal along b at 0.31 eV, which is at best an upper limit. That figure doesn't count as a value. Halfway along, and roughly relaxed by the potential in the smaller cell, 2 hops whose saddles weren't reached lie at 0.09 eV (though its saddle is probably over 0.34) and 0.11 eV (though its saddle is probably over 0.34). The search broke down there, so that is no result. Their bands had their highest images at 25.36 eV and 15.53 eV when given up, which is no result either. Every barrier, place, length and energy here, but the perfect crystal's, comes from structures that the learned potential relaxed and DFT didn't. Fixed settings of the search for hops, unless a run says otherwise: BFGS relaxes the defect's forms to 0.015 eV/Å or for 150 steps, whichever comes first. A band starts with 5 to 9 images between its ends, and has springs of 1 eV/Å² and the improved tangent. FIRE moves it to 0.3 eV/Å or for 25 steps, and then, with its top image climbing and looser limits for the others, to 0.04 eV/Å or for 80 steps. A band that passes a resting place is split there. A top image that hasn't settled is then moved on its own, by BFGS. A hop is given up if its ends relax to other places, if over 0.12 eV/Å is left on its top image, or if an atom jumps over 2.2 Å between images. In a larger cell BFGS relaxes each form and saddle to 0.01 eV/Å or for 110 steps, with a saddle kept from moving along its band. Any band still running 120 minutes into the search is stopped, and so is any relaxation at 180 minutes. Within one search, any second potential only recalculates the energies, with no atom moved, and its figures aren't given here.", "In hindsight, the atoms don't move in step in the hops whose moves are 3.99, 1.46 and 1.46 Å; and 4.23, 1.91 and 1.05 Å; and 3.36, 1.73 and 1.46 Å, though they're said to move together. At the top of each path, at least one of them has under a third of the fastest one's pace, for the length of its move.", "The remaining notes are on the crystal's structure and ground state.", "Only estimates put some other structures of this formula higher, so one may still be lower. They rest partly on a stored DFT result in ABINIT's r²SCAN, shifted by a fit to the scale of our DFT code's r²SCAN+rVV10, and partly on a structure that a learned potential relaxed, and DFT didn't."]}, "run_times": {"this_calculation": ["The learned potential PET-MAD, relaxations and nudged elastic bands for an interstitial's hops (61 atoms, at least 25 paths, minima and saddles relaxed again with 241 atoms): 64 min on 16 vCPUs (Intel Xeon).", "The learned potential PET-OMat, relaxations and nudged elastic bands for an interstitial's hops (61 atoms, at least 15 paths, minima and saddles relaxed again with 241 atoms): 35 min on 16 vCPUs (AMD EPYC).", "Together these used 26 vCPU-hours."]}}